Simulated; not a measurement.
{"formula": "RbLiMn2I8", "space_group": "P-3", "property": "magnetic ground state among collinear orders", "method": {"name": "r²SCAN+U+rVV10 (U = 1.7 eV on Mn)", "program": "dft", "known_error": "On oxides and halides with a U in our tests, it told rightly whether a magnet has a net moment or is an antiferromagnet in 158 of 184, missed measured ordered moments by 0.3 μB on average, and gave an order to 10 of 11 that really have none. Its competing phases and elements may have used any of our builds. Put on one zero, their energies agreed within 0.13 meV per atom in nine of ten, but about one magnetic run in fifty ended in another state."}, "notes": ["The moments are spins alone, and a site's is that within a sphere whose radius is about 0.4 of its atom's shortest bond.", "A label such as I1 counts that element's sites, in the structure's order.", "The values with spin–orbit coupling rest on a further run, with no atom moved and the spins started along c. All the others leave it out.", "The polarisation is averaged over about 0.1 eV."], "caution": "Some of these results are doubtful; see the notes after them.", "values": {"magnetic_order": "ferromagnetic", "kind_of_order_is_decided_in_this_method": true, "net_moment_μB_per_formula_unit": 8.0, "magnetisation_T": 0.21, "site_moments_μB": {"Mn": 4.36, "I1": -0.11, "I2": -0.11}, "spin_polarisation_at_fermi_level_percent": 100, "whole_band_gap_of_the_insulating_spin_eV": 3.65, "with_spin_orbit": {"sizes_of_spin_moments_μB": {"Mn": 4.36}, "net_spin_moment_μB_per_formula_unit": 8.26}, "without_it_on_the_same_k_points": {"sizes_of_spin_moments_μB": {"Mn": 4.36}, "net_spin_moment_μB_per_formula_unit": 8.0}, "list_of_orders": [{"order": "parallel spins", "energy_meV_per_magnetic_atom": 0}, {"order": "spins opposed in all of the Mn–Mn pairs at 6.50 Å and none at 6.64 Å", "energy_meV_per_magnetic_atom": 26}, {"order": "spins opposed in none of the Mn–Mn pairs at 6.50 Å and all at 6.64 Å", "energy_meV_per_magnetic_atom": 53}, {"order": "spins opposed in all of the Mn–Mn pairs at 6.50 Å and all at 6.64 Å", "energy_meV_per_magnetic_atom": 63}]}, "structure": {"cell": {"a": 7.139, "c": 10.239}, "sites": [["Rb", "1a", 0, 0, 0], ["Li", "1b", 0, 0, 0.5], ["Mn", "2d", "1/3", "2/3", 0.2545], ["I", "2d", "1/3", "2/3", -0.0052], ["I", "6g", -0.0257, 0.3114, 0.3284]], "relaxed_in": "r²SCAN+U+rVV10 (U = 1.7 eV on Mn)", "starting_structure": "a calculated one from the Alexandria database"}, "ground_state": {"method": "r²SCAN+U+rVV10", "program": "dft", "energy_above_hull_meV_per_atom": 139}, "notes_on_the_results": {"notes": ["By their coarse meshes of k-points, the list's energies can be several meV off.", "This is the lowest state found from ten collinear starts. The list's distances and energies, per Mn, are from rougher runs with fewer k-points, on the structure relaxed from parallel spins. With the two compared states relaxed and with the full k-points, the best other state lies 16.8 meV per Mn higher. The list leaves out further states, from +84 up.", "The best other state, which lay at +26 meV per Mn in the rougher runs, has relaxed into a structure that differs from the ground state's by a strain of up to 3.5% and shifts of up to 0.05 Å. A start with parallel spins that is relaxed from there reaches no clearly lower form.", "The Mn ions lie on a symmetry axis and, by a rough count from the net moment, may have their d level partly filled. Uniform strains that split it led to no clearly lower state, but no run started from a Jahn–Teller distortion that alternates from ion to ion. So r²SCAN+U+rVV10 could have missed a gap that needs such a distortion, or an order of the orbitals or charges.", "The electrons with a U may settle in several states, and this is the lowest that a search found in this cell.", "It is a half-metal, with its gap in the minority spin.", "The crystal comes out as a metal with its U, which suits insulators: a U favours moments, and an order of charges or orbitals that would open a gap can be missed."]}}